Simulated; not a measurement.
{"formula": "K2Ta3Cl9", "space_group": "C2/m", "property": "refractive index and optical absorption", "method": {"name": "r²SCAN+rVV10 by independent particles, moved to HSE06's gap, without excitons, local fields, phonons or spin–orbit coupling", "program": "dft", "known_error": "In our tests on 54 crystals with direct gaps over 1.2 eV, it missed the refractive index measured below the gap by 3% on average, while Abbe numbers were about a quarter too high, and absorption near the edge was often only half the measured."}, "notes": ["The onsets share the error of HSE06's gap. We have no test on such crystals, and in our tests on other compounds of early transition metals HSE06 was usually wider than the measured gap, mostly an edge of absorption, by 0.4 to 1.0 eV.", "The remaining notes are on the crystal's structure and ground state.", "The gap of a halide in r²SCAN+rVV10 is typically 25 to 35% too narrow, by our tests."], "caution": "Some of these results are doubtful; see the notes after them.", "structure": {"cell": {"a": 10.077, "b": 16.228, "c": 9.381, "beta": 115.63}, "sites": [["K", "8j", 0.1031, 0.1606, 0.3206], ["Ta", "4i", 0.3853, 0, 0.1341], ["Ta", "8j", 0.1359, 0.4115, 0.1417], ["Cl", "4g", 0, 0.2874, 0], ["Cl", "4i", 0.1717, 0, 0.6622], ["Cl", "4i", 0.2389, 0, 0.2992], ["Cl", "8j", 0.0257, 0.3934, 0.3274], ["Cl", "8j", 0.1905, 0.2017, 0.6752], ["Cl", "8j", 0.2003, 0.107, 0.9905]], "relaxed_in": "r²SCAN+rVV10", "starting_structure": "a measured one from the Crystallography Open Database"}, "values": {"refractive_index_at_long_wavelengths": 2.27, "electronic_permittivity": 5.16, "refractive_index_at_589_nm": 3.59, "refractive_index_at_589_nm_by_polarisation": {"at 15° from a": 3.49, "along b": 3.51, "at 11° from c": 3.95}, "birefringence_at_long_wavelengths": 0.01, "birefringence_at_589_nm": 0.457, "abbe_number": null, "onset_of_direct_absorption_at_1_per_μm_eV": 1.97, "onset_above_band_gap_eV": 0.1, "onset_of_direct_absorption_at_10_per_μm_eV": 2.02, "direct_absorption_at_589_nm_per_μm": 44, "efficiency_of_an_ideal_solar_cell_0.5_μm_thick_by_direct_absorption_percent": 12.6}, "ground_state": {"method": "r²SCAN+rVV10", "program": "dft", "energy_above_hull_meV_per_atom": 0, "magnetic_order": "none"}, "notes_on_the_results": {"notes": ["Every transition is moved up by 0.42 eV, which makes the least direct gap 1.91 eV, as in HSE06. The band gap in HSE06 is 1.88 eV, and without phonons nothing is absorbed between the two.", "The transition across r²SCAN+rVV10's least direct gap, at Γ, is forbidden or nearly so: its Kane energy 2|p|²/m is under 0.01 eV. The first transition at that point whose mean Kane energy is 1 eV or more lies 1.37 eV higher.", "The polarisations' onsets lie close together: their spread, from where one reaches 1 per μm to where all do, is 0.02 eV.", "Up to 9 eV, the mean ε₂, smoothed, has peaks of 8.5 at 2.1 eV, 7.3 at 3.5 eV, 8.0 at 5.7 eV and 4.2 at 7.6 eV.", "Light of 589 nm lies above the direct gap, so the index there is the real part of a complex one, which we haven't tested and which can change fast with the wavelength. The mean index doesn't rise from 656 nm to 486, where it is 2.93 and 1.82, so it has no Abbe number.", "Sunlight (AM1.5G) offers 17.6 mA/cm² above the band gap of 1.88 eV, of which a film 500 nm thick on a mirror, with no reflection at its front, absorbs 8.8. With only the radiative loss of a perfect absorber with that gap, a film's efficiency would be 12.6%.", "Spin–orbit coupling, which is left out, narrows the least direct gap by 0.10 eV, and may move the onsets by as much."]}, "run_times": {"this_property": ["HSE06 single point with band energies (28 atoms, 3×3×3 k-mesh, bands at 6 k-points): 53 s on 32 vCPUs (AMD EPYC).", "r²SCAN+rVV10 single point with independent-particle optics, 2 runs (28 atoms, 3×3×3 k-mesh): 26 s (1 k-point for the optics, 72 empty bands) and 7.7 min (156 empty bands) on 16 vCPUs (AMD EPYC).", "Together these used 2.6 vCPU-hours."]}}